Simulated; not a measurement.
{"formula": "Al2SbAs", "space_group": "P-4m2", "property": "a dopant's or impurity's charge states, levels and formation energy", "of": {"defect": "Se on Sb's site"}, "series": ["Guests on Sb's site in Al2SbAs (P-4m2)", "Se on Sb's site in different crystals"], "results": {"r²SCAN+rVV10": {"method": {"name": "r²SCAN+rVV10 supercell at one k-point, searched from several starting structures in PBEsol, corrected for its size, and set against HSE06's band edges, with the energies of the states that are stable or nearly so from a larger supercell of 96 atoms at four k-points", "program": "VASP 6.6.1 for the supercells and the alignment of the band edges, and our DFT code for the host's permittivities, gap in HSE06 and competing phases, with our own scripts for the search, the relaxations and the size correction", "known_error": "As it's run here, 16 levels of single donors were 0.12 eV from measured ones on average, or 39% of their mean depth. It gave no value for 4 more, which may be the harder ones. The tests of the method as it's run here weren't blind: the calculation, and our rules for which values count, were refined after results on those cases had been seen, though nothing was fitted to them. With earlier builds and no larger supercell, a blind test missed our pass mark on 20 donors, whose depths were 0.15 eV from measured ones on average (75% of the mean depth). Formation energies were checked only for 8 interstitial 3d metals in Si, and were 0.43 eV (16%) from measured ones on average, and mostly too low.", "formation_energies": "They are VASP's, all raised by 0.02 eV, which is our DFT code's difference from it on single points at a charge of +1, each with its own elements. That is because VASP's PAW files here are lighter."}, "values": {"host_band_gap_in_HSE06_eV": 1.33, "stable_charges": [1, 0], "transition_levels": [{"charges": "+1/0", "rests_on": "a hydrogen-like model with r²SCAN's band mass", "above_valence_band_eV": 1.31, "below_conduction_band_eV": 0.02, "kind": "shallow donor"}], "formation_energy_with_fermi_level_at_valence_band_top_eV": {"+1": -0.56, "0": 0.74, "-1": 2.56}, "formation_energy_with_fermi_level_in_mid_gap_eV": 0.1, "growth_for_these_energies": {"favours_the_defect": "most", "chemical_potentials_from_elements_at_0_K_eV": {"Se": -1.65, "Sb": -0.48}, "in_equilibrium_with": ["the phases into which the crystal would decompose, in its place", "elemental Al", "solid AlSb from the Materials Project", "solid Al₂Se₃ from the Materials Project"]}}, "bader_charges": {"method": "Bader's partition of r²SCAN+rVV10's density in our DFT code, on VASP's structures and spins, in units of e. They are usually much smaller than formal charges.", "by_the_cell's_charge": {"+1": {"guest": -1.58, "atom_that_it_replaces": -1.91, "nearest_neighbours": [{"element": "Al", "count": 4, "mean_charge": 2.02, "in_the_perfect_crystal": 1.99}]}}}, "second_code": {"method": "Our DFT code repeated the stable states in r²SCAN+rVV10 as single points on VASP's structures and spins, with its own PAW files and its own energies of the elements. It then searched each for a lower electronic state, with the spin free and the atoms held. The structures, the band edges, any change in a larger supercell and any hydrogen-like estimate are taken from the first calculation, so those aren't checked.", "formation_energy_from_the_elements_in_mid_gap": {"VASP_eV": -1.09, "dft_eV": -1.07, "difference_as_percent": 1.5}, "search_by_charge": {"+1": "It found no state more than 0.05 eV lower."}}}, "HSE06": {"method": {"name": "HSE06 supercell at one k-point, with the atoms relaxed from where r²SCAN+rVV10 left them after a search in PBEsol, and corrected for its size, with r²SCAN+rVV10's changes of energy in a larger supercell of 96 atoms at four k-points", "program": "Our DFT code, after the semilocal runs in VASP 6.6.1, with our own scripts for the search, the relaxations and the size correction", "known_error": "As it's run here, 19 levels of single donors were 0.10 eV from measured ones on average, or 32% of their mean depth. It gave no value for 1 more, which may be the harder ones. The tests of the method as it's run here weren't blind: the calculation, and our rules for which values count, were refined after results on those cases had been seen, though nothing was fitted to them. With an earlier build of VASP, no larger supercell and the atoms held, a blind test missed our pass mark on 20 donors, whose depths were 0.13 eV from measured ones on average (59% of the mean depth)."}, "values": {"host_band_gap_eV": 1.34, "stable_charges": [1, 0], "transition_levels": [{"charges": "+1/0", "rests_on": "a hydrogen-like model with r²SCAN's band mass", "above_valence_band_eV": 1.32, "below_conduction_band_eV": 0.02, "kind": "shallow donor"}]}}, "DD-RSH-CAM": {"method": {"name": "DD-RSH-CAM supercell at one k-point, with the atoms relaxed from where r²SCAN+rVV10 left them after a search in PBEsol, and corrected for its size, with r²SCAN+rVV10's changes of energy in a larger supercell of 96 atoms at four k-points", "program": "Our DFT code, after the semilocal runs in VASP 6.6.1, with our own scripts for the search, the relaxations and the size correction", "known_error": "As it's run here, 20 levels of single donors were 0.15 eV from measured ones on average, or 50% of their mean depth, and mostly too deep. The tests of the method as it's run here weren't blind: the calculation, and our rules for which values count, were refined after results on those cases had been seen, though nothing was fitted to them. With an earlier build of VASP, no larger supercell and the atoms held, a blind test missed our pass mark on 17 donors, whose depths were 0.19 eV from measured ones on average (79% of the mean depth)."}, "values": {"host_band_gap_eV": 1.42, "stable_charges": [1, 0], "transition_levels": [{"charges": "+1/0", "rests_on": "a hydrogen-like model with r²SCAN's band mass", "above_valence_band_eV": 1.4, "below_conduction_band_eV": 0.02, "kind": "shallow donor"}]}}}, "agreement": "The functionals r²SCAN+rVV10, HSE06 and DD-RSH-CAM agree that this defect can turn positive (a donor level), and that it is stable at a charge of +1 and 0. A level counts here however deep it is, and needn't dope the crystal. The one level that can be compared is (+1/0): r²SCAN+rVV10, HSE06 and DD-RSH-CAM make it shallow by the same hydrogen-like model, and differ by 1% of the gap. These results aren't independent: the hybrids start from r²SCAN+rVV10's structures and spins, or from each other's, and try no other charge, and r²SCAN+rVV10 takes HSE06's band edges.", "formation_energy_from_the_elements_in_mid_gap": {"about": "The guest comes from its element at 0 K, and any atom that it replaces returns to its own, so no compound limits their chemical potentials. The Fermi level is in the middle of HSE06's gap, and each method has its own lowest charge there. The elements have r²SCAN's structures and magnetic orders in each method, but for weak moments and moves worth under 0.05 eV, and any change that r²SCAN found in a larger supercell is added in each. Unless it's noted otherwise, the r²SCAN and rev-vdW-DF2 values are VASP's, shifted by our DFT code's difference from it on single points in r²SCAN. The HSE06 value comes from the same code and supercells as its levels, with no dispersion forces. The rev-vdW-DF2 value comes from single points in VASP on r²SCAN's structures and spins, at each charge within 0.5 eV of the lowest in r²SCAN. HSE06's and rev-vdW-DF2's formation energies haven't been checked against measurements.", "r²SCAN+rVV10": {"program": "VASP, shifted towards our DFT code", "charge": 1, "energy_eV": -1.07}, "HSE06": {"program": "our DFT code", "charge": 1, "energy_eV": -0.99, "by_charge_with_fermi_level_at_valence_band_top_eV": {"+1": -1.66}}, "rev-vdW-DF2": {"program": "VASP, shifted towards our DFT code", "charge": 1, "energy_eV": -1.12}, "agreement": {"on_the_sign": "they agree", "spread_eV": 0.13, "spread_as_percent_of_the_mean_size": 12}}, "explaining_quantities": {"about": "These are for the first supercell, and the charges that came out stable, except those whose energy is only an estimate. Each functional relaxes from the last one's structure, and stops once it's predicted to gain under 8 meV more (16 in r²SCAN, after its first step), so distances may be a few hundredths of an Å off its own minimum, or still the last one's. One k-point can split bonds that should be equal, by as much as 6% for a soft centre in a narrow gap, and so a splitting of that size doesn't show a real distortion. A guest's move off its site may be false too. Orbitals are Kohn–Sham ones at the supercell's one k-point, which misses the band edges, and count from that functional's own valence-band top with no correction for the cell's charge, so they aren't transition levels. The nearest atoms needn't all be bonded.", "host_band_edges_on_r²SCAN+rVV10's_structure_with_the_mean_potentials_aligned": {"r²SCAN+rVV10": {"valence_band_top_eV": 0.0, "conduction_band_bottom_eV": 1.02}, "HSE06": {"valence_band_top_eV": -0.25, "conduction_band_bottom_eV": 1.08}}, "host_static_permittivity_in_r²SCAN_principal_values": [11.1, 11.1, 11.2], "r²SCAN+rVV10": {"moments_and_shares": "within VASP's atomic spheres", "nearest_atoms_of_the_replaced_atom_Å": {"Al": [2.63, 2.63, 2.63, 2.63]}, "by_charge": {"+1": {"no_atom_moved_in_this_functional": true, "nearest_atoms_Å": {"Al": [2.57, 2.57, 2.58, 2.58]}, "guest_off_its_site_Å": 0.01, "largest_move_of_a_host_atom_Å": 0.06, "the_cell's_moment_μB": 0, "highest_filled_orbital": {"eV": -0.35, "percent_on_the_guest": 0}, "lowest_empty_orbital": {"eV": 1.44, "percent_on_the_guest": 1}}}}, "HSE06": {"moments_and_shares": "Hirshfeld's and Voronoi's, in our DFT code", "nearest_atoms_of_the_replaced_atom_Å": {"Al": [2.62, 2.62, 2.63, 2.63]}, "by_charge": {"+1": {"nearest_atoms_Å": {"Al": [2.58, 2.58, 2.58, 2.58]}, "guest_off_its_site_Å": 0.01, "largest_move_of_a_host_atom_Å": 0.05, "the_cell's_moment_μB": 0, "highest_filled_orbital": {"eV": -0.4, "percent_on_the_guest": 0}, "lowest_empty_orbital": {"eV": 1.79, "percent_on_the_guest": 1}}}}, "DD-RSH-CAM": {"moments_and_shares": "Hirshfeld's and Voronoi's, in our DFT code", "nearest_atoms_of_the_replaced_atom_Å": {"Al": [2.62, 2.62, 2.63, 2.63]}, "by_charge": {"+1": {"no_atom_moved_in_this_functional": true, "nearest_atoms_Å": {"Al": [2.57, 2.57, 2.57, 2.57]}, "guest_off_its_site_Å": 0.01, "largest_move_of_a_host_atom_Å": 0.06, "the_cell's_moment_μB": 0, "highest_filled_orbital": {"eV": -0.4, "percent_on_the_guest": 0}, "lowest_empty_orbital": {"eV": 1.86, "percent_on_the_guest": 1}}}}}, "structure": {"host": {"relaxed_in": "r²SCAN+rVV10", "relaxed_by": "our DFT code", "cell": {"a": 4.179, "c": 5.918}, "sites": [["Al", "2g", 0, 0.5, 0.2691], ["Sb", "1a", 0, 0, 0], ["As", "1c", 0.5, 0.5, 0.5]], "starting_structure": "an ordered model of a disordered alloy, made by putting other elements into a structure from the Materials Project or the Crystallography Open Database and relaxing it with the learned potential PET-OMat"}, "defect_in_r²SCAN+rVV10": {"supercell_vectors_Å": [[-4.179, -8.358, -5.918], [4.179, -8.358, 5.918], [-8.358, 4.179, 5.918]], "the_16_nearest_atoms_from_the_guest_by_charge_Å": {"+1": [["Al", -2.05, 0.01, -1.55], ["Al", -0.01, -2.05, 1.55], ["Al", -0.01, 2.05, 1.56], ["Al", 2.05, 0.01, -1.56], ["As", 2.05, -2.07, -2.93], ["As", 2.07, 2.06, 2.93], ["As", 2.07, -2.06, 2.93], ["As", -2.05, 2.08, -2.93], ["As", -2.05, -2.08, -2.93], ["As", 2.06, 2.08, -2.92], ["As", -2.08, -2.06, 2.93], ["As", -2.08, 2.06, 2.94], ["Sb", -4.15, 0.01, 0.04], ["Sb", 4.16, -0.01, 0.01], ["Sb", -0.01, -4.17, -0.01], ["Sb", 0.01, 4.17, -0.01]]}}}, "notes": {"on all the methods": ["Charges from +1 to −1 were calculated, in a supercell of 48 atoms whose images lie 11.1 Å apart. There, at one mean-value k-point, away from Γ, VASP relaxed 28 defect structures with PBEsol, and then, with r²SCAN+rVV10, the best at each charge that the defect held. A relaxation stops, often at its first step in the second functional, once it is predicted to gain under 4 meV more in the first or 8 meV in the second (16 after its first step), and that gain is counted. One that runs out of steps may have up to 50 meV left. The size correction (after Kumagai and Oba) uses a static permittivity of 11.1 to 11.2 by axis. Of the structures in PBEsol, 16 began from random distortions, at charges of +1 and −1, and seven of these came to no usable end. Where PBEsol left other forms near the best there, the lowest few were relaxed in r²SCAN+rVV10 too. Last, two in PBEsol began from the best structure of a nearby charge. That stage found no clearly lower state that is counted.", "At a charge of −1 the extra electrons spread widely from each of the search's usual starting structures that settled in PBEsol, whose conduction band lies too low. So three distorted starting structures were relaxed again at a k-point where that band lies 0.42 eV higher. The lowest structure that kept those electrons localised was relaxed in r²SCAN+rVV10 at the usual k-point, and kept them there too.", "Only the nearest neighbours are listed, so longer bonds may be left out.", "Every value leaves out spin–orbit coupling, which in r²SCAN+rVV10 narrows the host's gap by 0.17 eV (17%).", "The host was relaxed with its symmetry kept. On a coarser k-mesh that both codes took, VASP's gap with the supercell's PAW files differs from our DFT code's in HSE06 by +0.025 eV (+1.9%), and in DD-RSH-CAM by +0.101 eV (+7.2%). The conduction-band bottom is set by our DFT code's gap, so depths below it from VASP's cells would change by as much against VASP's own.", "DD-RSH-CAM's share of exact exchange comes from the electronic permittivity in r²SCAN, and wasn't made self-consistent. Fitted to the screening in the random-phase approximation on r²SCAN's bands, its inverse range is 1.17 Å⁻¹.", "The search can still miss a lower structure. In 91 settled defects of a random sample, twelve further random starting structures at each charge that they held lowered the least energy at some Fermi level by over 0.1 eV in 11, in r²SCAN's first supercell. The median of those falls was 0.4 eV (17% of the gap), and the largest 1.9 eV. Counting unstable charges too, 27 of 424 states fell by over 0.1 eV. This record's values include no such further random structures.", "To scale any error here, 0.1 eV is 7.5% of this crystal's gap in HSE06. The tests and other runs of ours that the methods' notes cite mostly used earlier builds of the programs."], "on r²SCAN+rVV10": ["Aligned by the mean electrostatic potential, HSE06's valence-band top lies 0.25 eV below r²SCAN+rVV10's, and its conduction-band bottom 0.06 eV above r²SCAN+rVV10's, whose gap is 1.02 eV with the supercell's settings. Unless it is said below, a deep level stays put while those edges move, so its depth changes by that edge's shift.", "With r²SCAN+rVV10, VASP also relaxed the states that are stable or nearly so in a larger supercell, of 96 atoms whose images lie 14.5 Å apart, and corrected them likewise. That changed their energies by 0.00 eV at +1. In that cell they and the perfect crystal were last relaxed with four k-points in place of one, which by itself changed their energies by up to 0.02 eV. The results include those changes, while the structures are the first cell's. Any other charge takes the change of the nearest one that was repeated. Counting from the valence-band top, the first cell alone gave (+1/0) shallow, about 0.024 eV from the conduction-band bottom by a hydrogen-like model.", "The level (+1/0) is shallow: no deeper state of its electron was found by a search that began in PBEsol, and a hydrogen-like model with a calculated band mass of 0.22 free-electron masses binds it by roughly 0.024 eV. No negative state was found to be stable in the gap (though the crossing (+1/−1) lies only 0.23 eV inside the conduction band).", "At a charge of +1, it has 4 Al at 2.58 Å, where Sb had 4 Al at 2.63 Å.", "At a charge of −1 it or the atoms near it can rearrange, but the best such structure that was found misses being stable by 0.48 eV where it comes nearest: it has 4 Al at 2.40 to 2.75 Å, where Sb had 4 Al at 2.63 Å, and lies 0.5 Å off the site, and 2 Al atoms have moved 0.7 to 0.8 Å off their sites.", "These energies put the crystal 37 meV per atom above its competing phases of other formulas, so it is taken as level with them, which narrows the chemical potentials' range or fixes them.", "With the Fermi level less than 0.56 eV above the valence-band top its energy is below zero, so it would form until it had pushed the Fermi level back.", "The chemical potentials rest on energies at 0 K in r²SCAN+rVV10, by our DFT code, of the elements, the host and any competing phases, each relaxed within its symmetry and searched for lower magnetic states in small cells. Those phases were picked from lists of known and predicted crystals by earlier calculations and learned potentials' estimates, so one may have been missed. Unmeasured cells that seem to be only the host with a little of the guest weren't counted."], "on HSE06": ["Our DFT code then relaxed the perfect cell and three of the defect's structures in HSE06, on the same lattice but without dispersion forces. The perfect cell's atoms moved by up to 0.01 Å, which gained 0.01 eV, and the defect's structures were given the same moves beforehand. The valence-band top and the gap of 1.34 eV are HSE06's by our DFT code for the crystal's own cell, whose atoms were relaxed likewise, but on a k-mesh and with its symmetry kept. That widened the gap by 0.01 eV.", "At each structure's end our DFT code searched for a lower electronic state, with the net spin free. The atoms were held in that search, so it can miss a state that is lower only once they have moved. For the states that count it found none more than 0.03 eV lower.", "With r²SCAN+rVV10, VASP also relaxed the states that are stable or nearly so in a larger supercell, of 96 atoms whose images lie 14.5 Å apart, and corrected them likewise. That changed their energies by 0.00 eV at +1. In that cell they and the perfect crystal were last relaxed with four k-points in place of one, which by itself changed their energies by up to 0.02 eV. HSE06 wasn't run in that cell, and its energies at those charges are given the same changes. Any other charge takes the change of the nearest one that was repeated.", "As the Fermi level rises through the gap, the defect's charge goes from +1 to 0. (+1/0) is shallow: no deeper state of its electron was found, and a hydrogen-like model with a calculated band mass of 0.22 free-electron masses binds it by roughly 0.024 eV. No negative state was found to be stable in the gap (though the crossing (+1/−1) lies only 0.22 eV inside the conduction band).", "Counting from the valence-band top, the study from r²SCAN+rVV10's energies, in HSE06's gap of 1.33 eV on r²SCAN's structure, has (+1/0) shallow, about 0.024 eV from the conduction-band bottom by a hydrogen-like model.", "At a charge of +1, it has 4 Al at 2.58 Å, where Sb had 4 Al at 2.62 Å.", "At a charge of −1 it can rearrange, but the best such structure that was found misses being stable by 0.46 eV where it comes nearest: it has 4 Al at 2.41 to 2.75 Å, where Sb had 4 Al at 2.62 Å, and lies 0.5 Å off the site, and 2 Al atoms have moved 0.8 Å off their sites.", "In HSE06 some of the charge is in a band at a charge of 0, so that state is left out.", "The defect's own relaxation in HSE06 gained 0.00 eV at +1 and 0.01 eV at −1.", "These further numbers aren't settled. A state at a charge of 0 isn't counted, since some of the charge is in a band. If it is counted, then by HSE06's own states, at +1, 0 and −1, (+1/0) lies 0.21 eV inside the conduction band. The energy of so spread an electron depends on the cell. At its one k-point, the perfect crystal's lowest empty level lies 0.49 eV above the conduction-band bottom, and the electron gains up to 0.11 eV by exchange with itself.", "A shallow level's depth isn't the hybrid's own, since the model takes the mass and permittivity that the study in r²SCAN used."], "on DD-RSH-CAM": ["Our DFT code then relaxed the perfect cell and three of the defect's structures in DD-RSH-CAM, on the same lattice but without dispersion forces. The perfect cell's atoms moved by up to 0.01 Å, which gained 0.00 eV, and the defect's structures were given the same moves beforehand. The valence-band top and the gap of 1.42 eV are DD-RSH-CAM's by our DFT code for the crystal's own cell, whose atoms were relaxed likewise, but on a k-mesh and with its symmetry kept. That widened the gap by 0.01 eV. DD-RSH-CAM's share of exact exchange falls from 100% at short range to 11% at long range, which is the inverse of the crystal's electronic permittivity, and is half way between at 0.4 Å.", "At each structure's end our DFT code searched for a lower electronic state, with the net spin free. The atoms were held in that search, so it can miss a state that is lower only once they have moved. For the states that count it found none more than 0.03 eV lower.", "With r²SCAN+rVV10, VASP also relaxed the states that are stable or nearly so in a larger supercell, of 96 atoms whose images lie 14.5 Å apart, and corrected them likewise. That changed their energies by 0.00 eV at +1. In that cell they and the perfect crystal were last relaxed with four k-points in place of one, which by itself changed their energies by up to 0.02 eV. DD-RSH-CAM wasn't run in that cell, and its energies at those charges are given the same changes. Any other charge takes the change of the nearest one that was repeated.", "As the Fermi level rises through the gap, the defect's charge goes from +1 to 0. (+1/0) is shallow: no deeper state of its electron was found, and a hydrogen-like model with a calculated band mass of 0.22 free-electron masses binds it by roughly 0.024 eV. No negative state was found to be stable in the gap (though the crossing (+1/−1) lies only 0.16 eV inside the conduction band).", "Counting from the valence-band top, the study from r²SCAN+rVV10's energies, in HSE06's gap of 1.3 eV, has (+1/0) shallow, about 0.024 eV from the conduction-band bottom by a hydrogen-like model.", "At a charge of +1, it has 4 Al at 2.57 Å, where Sb had 4 Al at 2.62 Å.", "At a charge of −1 it can rearrange, but the best such structure that was found misses being stable by 0.34 eV where it comes nearest: it has 4 Al at 2.40 to 2.74 Å, where Sb had 4 Al at 2.62 Å, and lies 0.5 Å off the site, and 2 Al atoms have moved 0.7 to 0.8 Å off their sites.", "In DD-RSH-CAM some of the charge is in a band at a charge of 0, so that state is left out.", "The defect's own relaxation in DD-RSH-CAM gained 0.00 eV at +1 and 0.01 eV at −1.", "These further numbers aren't settled. A state at a charge of 0 isn't counted, since some of the charge is in a band. If it is counted, then by DD-RSH-CAM's own states, at +1, 0 and −1, (+1/0) lies 0.11 eV inside the conduction band. The energy of so spread an electron depends on the cell. At its one k-point, the perfect crystal's lowest empty level lies 0.47 eV above the conduction-band bottom, and the electron gains up to 0.18 eV by exchange with itself.", "A shallow level's depth isn't the hybrid's own, since the model takes the mass and permittivity that the study in r²SCAN used."]}, "run_times": ["HSE06 single point, with a search for lower states, in our DFT code (48 atoms): 80 s on 8 vCPUs (AMD EPYC).", "HSE06 relaxation, with a search for lower states, in our DFT code, 4 runs (48 atoms): 55 to 338 s each on 8 vCPUs (AMD EPYC, Intel Xeon).", "HSE06 band edges of the host in our DFT code (4 atoms): 5 s on 16 vCPUs (AMD EPYC).", "HSE06 relaxation of the host's own cell in our DFT code (4 atoms): 9 s on 8 vCPUs (AMD EPYC).", "HSE06 band edges of the host in our DFT code (4 atoms): 7 s on 8 vCPUs (AMD EPYC).", "DD-RSH-CAM single point, with a search for lower states, in our DFT code (48 atoms): 116 s on 8 vCPUs (AMD EPYC).", "DD-RSH-CAM relaxation, with a search for lower states, in our DFT code, 4 runs (48 atoms): 111 to 343 s each on 8 vCPUs (AMD EPYC, Intel Xeon).", "DD-RSH-CAM band edges of the host in our DFT code (4 atoms): 6 s on 16 vCPUs (AMD EPYC).", "DD-RSH-CAM relaxation of the host's own cell in our DFT code (4 atoms): 16 s on 8 vCPUs (Intel Xeon).", "DD-RSH-CAM band edges of the host in our DFT code (4 atoms): 11 s on 8 vCPUs (AMD EPYC).", "HSE06 single point of a reference in our DFT code, 2 runs (2 to 3 atoms): 17 to 18 s each on 8 vCPUs (AMD EPYC).", "r²SCAN+rVV10 single point, with a search for lower states, in our DFT code, 2 runs (48 atoms): 71 to 134 s each on 8 vCPUs (AMD EPYC, Intel Xeon).", "r²SCAN+rVV10 single point of a reference in our DFT code, 2 runs (2 to 3 atoms): 3 to 10 s each on 8 vCPUs (AMD EPYC)."]}